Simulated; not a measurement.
{"material": "amorphous SiO₂/largely crystalline HfO₂ with an oxide layer of 75% Y and 25% Ta", "family": "dipole layers between amorphous silica and largely crystalline hafnia", "design": {"dopant": "Y", "codopant": "Ta", "share": 25}, "added_cations_1e14_per_cm2": {"Ta": 1.81, "Y": 5.44}, "method": "Learned potentials made this structure. NEP89 quenched the two films, and PET-MAD relaxed them, and then, with every mass set to 25 u, melted the middle of the stack at 5000 K, held it at 3200 K for 4.5 ps, cooled it to 1400 K in 9 ps and then to 100 K, and relaxed it. r²SCAN at 500 eV (PAW, Γ point, dipole correction) then relaxed it for up to 12 steps, towards 0.12 eV/Å. Atoms tagged 0 stayed where the potentials put them, and those tagged 2 moved as one body. The undoped stacks' and crystalline oxides' values were calculated beforehand in the DFT code, with the same PAW files. A threshold shift is the vacuum step of a blank, which is the same stack with a layer of HfO₂, less this stack's.", "check_against_measurements": "This method missed its check: for six elements, differences between mean shifts were 0.32 V off, where 0.25 was allowed and predicting no change gives 0.44. That supports a large change's direction, and not its size. The other quantities are unchecked. Measured with Y alone, in other stacks: −0.14 V for 0.1 nm of its oxide, and −0.22 V for 0.7 nm (Zheng et al., IEEE Transactions on Electron Devices, 2022).", "limits": "There is no silicon channel, gate metal or fixed charge, and the layer was put at the interface by hand. The potentials have no explicit long-range electrostatics. PET-MAD's energies favour large dipoles more than r²SCAN's do, so it probably exaggerates differences between layers. The slab's free faces can set its gap. The melt's height is fixed by an assumed volume for each oxide, which the added thickness mostly repeats.", "note": "This is one small glass. Its step scatters from glass to glass by 0.6 to 1.2 V, depending on the layer, so only the mean of many is a prediction. A state's shares are as the DFT code divides it among the atoms, and another division would give other shares.", "zero_of_the_shifts": "The blank only adds HfO₂ to HfO₂, which should shift nothing, yet its vacuum step lies 0.26 ± 0.05 V from that of the stack with no layer, for an unknown cause. So the zero of these shifts is unsure by about that much, and those from the blank were mostly more negative than the measured ones. This layer's mean shift is negative from the blank and positive from the stack with no layer, so the calculation doesn't show which way it moves a threshold.", "threshold_shift_of_all_cells_V": {"mean": -0.205, "standard_error": 0.072, "cells": 128, "mean_from_the_stack_with_no_layer": 0.06}, "r2SCAN": {"vacuum_step_hafnia_less_silica_eV": -2.122, "slab_gap_eV": 3.7, "highest_filled_state_shares": {"O": 0.95, "Si": 0.03, "Hf": 0.0, "Y": 0.02, "Ta": 0.0}, "lowest_empty_state_shares": {"O": 0.39, "Si": 0.0, "Hf": 0.6, "Y": 0.0, "Ta": 0.01}, "threshold_shift_V": 1.172, "largest_force_left_eV_per_angstrom": 0.082, "dopants": {"Ta": {"effective_coordination_number": 4.46, "oxygen_bond_angstrom": 1.904, "share_of_its_oxygens_on_Si": 0.1, "share_of_its_oxygens_on_Hf": 0.6}, "Y": {"effective_coordination_number": 4.95, "oxygen_bond_angstrom": 2.234, "share_of_its_oxygens_on_Si": 0.33, "share_of_its_oxygens_on_Hf": 0.67}}, "Si_O_Si_bridges": 43, "oxygens_on_one_Si": 10, "O_O_bonds": 0}, "structure_from_the_learned_potentials": {"cell_angstrom": [10.5, 10.5, 29.0], "elements": "O O O O Si O O Si O O O Si O O Si O O Si O O O O O O O O O O Si O Si O Si O O Si O Si O O O O Si O Si O O Si O O Si Si Si O O Si O O O O O Si Si O Si Si O Si Si Si O O O O O O O O O O Hf Hf Hf Hf Hf O Hf O O Hf Hf O O O O O O O O Hf O O O Hf Hf O Hf O O Hf Hf O Hf O O Hf O O O O O O Hf O O Hf Hf Hf O O Hf Hf Hf O Hf O O O O O O O O O O Y Y Y Y O Ta O O O O Y O Y Ta O O O O O O O", "tags": "0100001010110000100011001011011001110111011010101010100011111110001101102121212122212111221212222211221212211112222121111221121121112222111112211111111111111111111111", "positions_angstrom": [[1.927, 1.31, 7.588], [6.466, 6.28, 12.173], [3.949, 4.829, 5.817], [0.362, 1.265, 5.467], [1.901, 1.433, 5.955], [4.692, 8.739, 5.333], [6.612, 5.562, 9.59], [2.369, 4.428, 5.947], [0.775, 9.144, 12.192], [0.579, 6.617, 7.391], [0.514, 4.107, 11.829], [4.977, 5.815, 12.773], [9.398, 4.539, 7.168], [5.057, 4.369, 8.018], [8.849, 8.543, 6.013], [2.846, 0.21, 5.441], [6.713, 9.262, 11.613], [0.757, 1.27, 8.705], [10.086, 7.746, 5.292], [2.122, 8.178, 5.812], [9.998, 1.823, 12.513], [8.109, 7.413, 10.192], [7.41, 8.107, 5.38], [7.438, 3.297, 8.393], [5.107, 1.832, 12.53], [5.612, 6.641, 6.627], [4.693, 7.944, 9.525], [2.26, 7.899, 10.429], [5.364, 5.053, 6.587], [8.626, 5.113, 11.295], [4.754, 2.787, 13.831], [6.166, 9.104, 7.451], [8.04, 3.655, 6.916], [2.024, 1.892, 11.942], [0.056, 5.23, 9.483], [8.828, 8.452, 9.175], [9.86, 1.13, 7.9], [8.704, 1.578, 13.471], [3.471, 2.253, 14.684], [0.393, 2.425, 9.859], [2.357, 2.89, 5.394], [8.034, 9.832, 9.37], [7.435, 6.119, 10.844], [6.804, 4.389, 6.106], [0.62, 2.51, 11.509], [1.598, 4.3, 7.403], [4.063, 8.849, 12.01], [5.981, 8.136, 6.143], [7.214, 1.224, 10.813], [1.528, 5.65, 5.192], [6.457, 2.302, 11.696], [9.491, 1.085, 6.313], [6.215, 4.07, 9.152], [8.904, 10.156, 5.861], [3.611, 9.394, 7.639], [0.962, 7.053, 5.874], [4.811, 4.285, 13.245], [10.339, 8.446, 9.712], [10.212, 6.961, 15.423], [1.371, 0.122, 9.667], [5.901, 3.378, 10.594], [6.842, 10.231, 10.386], [3.817, 7.708, 10.892], [8.875, 8.168, 7.587], [4.966, 9.235, 8.53], [0.256, 5.11, 7.906], [3.994, 6.215, 11.539], [10.226, 5.26, 11.062], [3.306, 9.262, 6.04], [0.74, 8.056, 10.977], [5.395, 10.417, 9.548], [8.444, 2.309, 6.093], [2.632, 6.863, 23.746], [2.729, 7.581, 16.348], [2.628, 1.614, 23.748], [7.975, 7.811, 14.327], [6.13, 9.303, 23.804], [0.956, 6.722, 18.423], [4.377, 1.653, 21.794], [8.28, 1.958, 17.96], [9.631, 5.492, 22.274], [4.381, 2.906, 23.378], [0.882, 8.155, 23.376], [7.909, 9.714, 19.319], [7.879, 8.156, 23.376], [7.866, 4.448, 18.861], [0.651, 7.963, 19.929], [10.221, 3.011, 19.784], [7.88, 1.656, 21.793], [0.881, 2.905, 23.377], [0.746, 1.147, 19.57], [2.631, 9.304, 23.808], [0.72, 9.694, 18.835], [0.882, 4.377, 21.988], [0.876, 1.655, 21.792], [2.631, 4.055, 23.806], [9.629, 6.86, 23.746], [7.878, 6.906, 21.791], [7.998, 4.871, 15.598], [4.397, 6.283, 16.237], [6.129, 6.862, 23.746], [9.631, 4.051, 23.799], [4.215, 6.558, 18.339], [2.633, 0.242, 22.279], [8.032, 2.708, 19.753], [6.13, 1.613, 23.748], [6.13, 5.492, 22.275], [4.488, 9.614, 18.772], [9.786, 5.75, 20.213], [7.902, 6.444, 19.526], [0.788, 4.692, 19.386], [7.88, 9.629, 21.988], [6.13, 0.242, 22.278], [9.631, 9.3, 23.799], [6.131, 4.054, 23.803], [4.719, 0.874, 15.864], [4.378, 6.903, 21.789], [6.393, 0.391, 20.136], [5.171, 9.724, 15.083], [9.156, 8.275, 19.949], [2.643, 8.219, 19.978], [4.38, 4.377, 21.989], [4.38, 8.154, 23.376], [0.025, 10.128, 15.594], [0.823, 4.374, 17.426], [7.881, 2.906, 23.377], [4.617, 1.199, 19.301], [4.618, 7.816, 19.797], [4.38, 9.627, 21.989], [2.639, 5.07, 20.125], [1.209, 6.214, 16.48], [4.539, 4.506, 19.154], [9.632, 0.242, 22.276], [0.884, 9.628, 21.99], [2.631, 5.492, 22.276], [7.88, 4.378, 21.987], [5.615, 1.41, 17.526], [6.278, 6.984, 16.297], [5.842, 2.963, 19.675], [8.58, 6.859, 17.712], [0.182, 6.696, 11.682], [9.631, 1.61, 23.749], [0.88, 6.903, 21.792], [9.394, 0.505, 20.174], [7.55, 2.614, 12.876], [2.526, 10.455, 11.386], [2.332, 2.901, 16.646], [6.971, 3.332, 16.749], [9.838, 8.874, 13.941], [3.008, 0.704, 16.855], [8.106, 6.661, 15.9], [8.915, 1.932, 15.146], [5.1, 4.502, 17.186], [8.408, 10.5, 13.554], [5.952, 5.755, 20.176], [2.593, 9.292, 17.764], [4.784, 6.699, 14.11], [6.054, 8.631, 13.504], [9.527, 0.793, 16.606], [6.644, 8.146, 19.466], [2.638, 0.664, 20.102], [2.753, 5.028, 15.826], [0.505, 1.587, 17.542], [5.866, 2.462, 14.999], [3.317, 2.887, 18.646], [8.435, 9.961, 17.408]]}, "structure_after_r2SCAN": {"cell_angstrom": [10.5, 10.5, 29.0], "elements": "O O O O Si O O Si O O O Si O O Si O O Si O O O O O O O O O O Si O Si O Si O O Si O Si O O O O Si O Si O O Si O O Si Si Si O O Si O O O O O Si Si O Si Si O Si Si Si O O O O O O O O O O Hf Hf Hf Hf Hf O Hf O O Hf Hf O O O O O O O O Hf O O O Hf Hf O Hf O O Hf Hf O Hf O O Hf O O O O O O Hf O O Hf Hf Hf O O Hf Hf Hf O Hf O O O O O O O O O O Y Y Y Y O Ta O O O O Y O Y Ta O O O O O O O", "tags": "0100001010110000100011001011011001110111011010101010100011111110001101102121212122212111221212222211221212211112222121111221121121112222111112211111111111111111111111", "positions_angstrom": [[1.927, 1.31, 7.588], [6.406, 6.403, 11.97], [3.949, 4.829, 5.817], [0.362, 1.265, 5.467], [1.901, 1.433, 5.955], [4.692, 8.739, 5.333], [6.809, 5.631, 9.426], [2.369, 4.428, 5.947], [0.912, 9.32, 12.068], [0.579, 6.617, 7.391], [0.575, 4.247, 11.788], [4.925, 5.96, 12.532], [9.398, 4.539, 7.168], [5.057, 4.369, 8.018], [8.849, 8.543, 6.013], [2.846, 0.21, 5.441], [6.732, 9.529, 11.592], [0.757, 1.27, 8.705], [10.086, 7.746, 5.292], [2.122, 8.178, 5.812], [10.023, 1.974, 12.369], [8.098, 7.589, 10.187], [7.41, 8.107, 5.38], [7.438, 3.297, 8.393], [5.125, 1.944, 12.366], [5.612, 6.641, 6.627], [4.769, 7.927, 9.473], [2.274, 8.031, 10.22], [5.364, 5.053, 6.587], [8.683, 5.312, 11.325], [4.755, 2.976, 13.598], [6.166, 9.104, 7.451], [8.04, 3.655, 6.916], [2.081, 2.044, 11.879], [0.04, 5.278, 9.467], [8.807, 8.582, 9.135], [9.86, 1.13, 7.9], [8.708, 1.895, 13.314], [3.492, 2.483, 14.482], [0.444, 2.508, 9.787], [2.357, 2.89, 5.394], [7.992, 9.956, 9.27], [7.485, 6.237, 10.748], [6.804, 4.389, 6.106], [0.683, 2.655, 11.416], [1.598, 4.3, 7.403], [4.069, 8.896, 11.883], [5.981, 8.136, 6.143], [7.185, 1.42, 10.601], [1.528, 5.65, 5.192], [6.463, 2.463, 11.539], [9.491, 1.085, 6.313], [6.259, 4.162, 9.093], [8.904, 10.156, 5.861], [3.611, 9.394, 7.639], [0.962, 7.053, 5.874], [4.773, 4.449, 13.016], [10.312, 8.644, 9.67], [10.258, 7.402, 15.096], [1.403, 0.18, 9.694], [5.852, 3.582, 10.542], [6.823, 10.391, 10.292], [3.782, 7.776, 10.758], [8.875, 8.168, 7.587], [4.966, 9.235, 8.53], [0.256, 5.11, 7.906], [3.887, 6.263, 11.339], [10.278, 5.416, 11.043], [3.306, 9.262, 6.04], [0.8, 8.236, 10.854], [5.334, 10.469, 9.514], [8.444, 2.309, 6.093], [2.741, 7.469, 23.379], [2.79, 7.996, 15.96], [2.736, 2.22, 23.382], [8.091, 8.108, 13.887], [6.238, 9.909, 23.438], [1.029, 7.269, 18.021], [4.486, 2.259, 21.428], [8.379, 2.414, 17.689], [9.739, 6.098, 21.908], [4.489, 3.512, 23.012], [0.99, 8.761, 23.009], [7.977, 10.304, 18.962], [7.987, 8.762, 23.009], [7.996, 4.997, 18.52], [0.72, 8.499, 19.54], [10.338, 3.571, 19.44], [7.988, 2.262, 21.427], [0.989, 3.511, 23.01], [0.859, 1.684, 19.206], [2.739, 9.91, 23.441], [0.825, 10.241, 18.454], [0.99, 4.983, 21.621], [0.985, 2.261, 21.426], [2.739, 4.661, 23.439], [9.737, 7.466, 23.38], [7.986, 7.512, 21.425], [8.057, 5.254, 15.253], [4.452, 6.695, 15.893], [6.237, 7.468, 23.379], [9.739, 4.657, 23.433], [4.339, 7.088, 17.969], [2.741, 0.848, 21.913], [8.148, 3.274, 19.42], [6.238, 2.219, 23.382], [6.238, 6.098, 21.908], [4.589, 10.118, 18.413], [9.904, 6.359, 19.842], [8.002, 7.014, 19.141], [0.889, 5.247, 19.042], [7.988, 10.235, 21.622], [6.239, 0.848, 21.912], [9.739, 9.906, 23.433], [6.239, 4.66, 23.436], [4.795, 1.2, 15.671], [4.486, 7.509, 21.422], [6.46, 0.955, 19.803], [5.006, 9.984, 14.91], [9.242, 8.861, 19.546], [2.731, 8.738, 19.562], [4.488, 4.983, 21.622], [4.488, 8.76, 23.01], [0.19, 10.605, 15.304], [0.904, 4.877, 17.109], [7.989, 3.512, 23.01], [4.67, 1.713, 18.928], [4.731, 8.343, 19.43], [4.489, 10.233, 21.623], [2.745, 5.654, 19.768], [1.287, 6.663, 16.107], [4.651, 5.033, 18.807], [9.74, 0.848, 21.91], [0.992, 10.234, 21.623], [2.739, 6.098, 21.909], [7.988, 4.984, 21.62], [5.774, 1.861, 17.233], [6.33, 7.48, 15.739], [5.942, 3.515, 19.298], [8.581, 7.393, 17.306], [0.286, 6.864, 11.575], [9.739, 2.216, 23.382], [0.988, 7.509, 21.425], [9.515, 1.059, 19.82], [7.57, 2.878, 12.65], [2.692, 10.633, 11.304], [2.398, 3.359, 16.338], [7.047, 3.722, 16.425], [9.901, 9.299, 13.695], [3.158, 1.225, 16.8], [8.177, 7.046, 15.495], [8.963, 2.415, 14.915], [5.226, 4.981, 16.846], [8.352, 10.852, 13.542], [6.057, 6.33, 19.811], [2.688, 9.698, 17.407], [4.707, 6.898, 13.817], [6.006, 8.806, 13.418], [9.639, 1.238, 16.297], [6.744, 8.718, 19.088], [2.732, 1.201, 19.785], [2.834, 5.429, 15.515], [0.585, 2.124, 17.199], [5.907, 2.735, 14.738], [3.39, 3.451, 18.331], [8.508, 10.426, 17.044]]}, "run_times": ["melt and quench of 2 cells with the learned potential PET-MAD, 64 runs (166 atoms): 3,038 to 5,411 s each on 4 vCPUs (AMD EPYC).", "r²SCAN relaxation, 128 runs (166 atoms): 117 to 782 s each on 16 vCPUs (AMD EPYC, Intel Xeon).", "HSE06 single point, 4 runs (166 atoms): 373 to 841 s each on 16 vCPUs (AMD EPYC, Intel Xeon)."]}